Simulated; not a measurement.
{"formula": "SrAlF5", "space_group": "P2_1/c", "property": "point defect", "of": {"defect": "F vacancy", "site": ["F", "4e", 0.2226, 0.611, 0.8489]}, "method": {"name": "r²SCAN supercell at one k-point, searched from several starting structures in PBEsol, corrected for its size, and set against HSE06's band edges", "program": "VASP 6.6.1, with our DFT code for the band edges and the permittivity, and pydefect 0.10.1 for the correction", "known_error": "Seven anion vacancies' levels were 0.6 eV from measured ones on average; formation energies were 0.5 eV off for Schottky and Frenkel pairs, nearly all in halides, and a like calculation of neutral oxygen vacancies was 0.8 eV off."}, "notes": ["The remaining notes are on the crystal's structure and ground state.", "The gap of a halide in r²SCAN is typically 25 to 35% too narrow, by our tests."], "caution": "Some of these results are doubtful; see the notes after them.", "structure": {"cell": {"a": 8.93, "b": 7.446, "c": 13.425, "beta": 127.51}, "sites": [["Sr", "4e", 0.1752, 0.2183, 0.3595], ["Sr", "4e", 0.2642, 0.7202, 0.5395], ["Al", "4e", 0.2961, 0.206, 0.6641], ["Al", "4e", 0.3052, 0.6962, 0.3133], ["F", "4e", 0.0747, 0.2142, 0.6367], ["F", "4e", 0.1179, 0.7303, 0.1507], ["F", "4e", 0.1517, 0.5616, 0.3314], ["F", "4e", 0.2226, 0.611, 0.8489], ["F", "4e", 0.2295, 0.0511, 0.5428], ["F", "4e", 0.2392, 0.1111, 0.0604], ["F", "4e", 0.3704, 0.0122, 0.7757], ["F", "4e", 0.3978, 0.1628, 0.3023], ["F", "4e", 0.458, 0.6901, 0.7865], ["F", "4e", 0.4906, 0.6811, 0.4766]], "relaxed_in": "r²SCAN", "starting_structure": "a measured one from the Crystallography Open Database"}, "values": {"host_band_gap_eV": 9.82, "stable_charges": [1, 0, -1], "transition_levels": [{"charges": "+1/0", "above_valence_band_eV": 7.67, "below_conduction_band_eV": 2.14}, {"charges": "0/-1", "above_valence_band_eV": 8.24, "below_conduction_band_eV": 1.57}], "formation_energy_with_fermi_level_at_valence_band_top_eV": {"+1": -5.84, "0": 1.83, "-1": 10.07}, "formation_energy_with_fermi_level_in_mid_gap_eV": -0.94, "growth_for_these_energies": {"favours_the_defect": "most", "chemical_potentials_from_elements_at_0_K_eV": {"F": -5.22}, "in_equilibrium_with": ["elemental Al", "solid Sr₅Al₂F₁₆ from the Materials Project"]}, "opposite_growth": {"chemical_potentials_from_elements_at_0_K_eV": {"F": -1.09}, "in_equilibrium_with": ["F₂ gas at 1000 K and 1 bar"], "adds_to_formation_energy_eV": 4.13}, "unpaired_electrons": {"+1": 0, "0": 1, "-1": 0}, "capture_of_a_carrier": {"charge_before": 0, "captures": "hole", "zero_phonon_line_eV": 7.67, "relaxation_energy_eV": 2.51, "mean_phonon_energy_meV": 49, "huang_rhys_factor": 50.8, "classical_barrier_to_nonradiative_capture_eV": 2.66, "emission_peak_if_radiative_eV": 5.16, "emission_width_at_300_K_eV": 0.96}}, "ground_state": {"method": "r²SCAN", "program": "our DFT code", "energy_above_hull_meV_per_atom": 0, "magnetic_order": "none"}, "notes_on_the_results": {"notes": ["Charges from +1 to −1 were calculated, in a supercell of 112 atoms whose images lie 11.6 Å apart. There, at one mean-value k-point, away from Γ, VASP relaxed seven defect structures with PBEsol, and then, with r²SCAN, the best at each charge that the defect held. A relaxation stops, often at its first step in the second functional, once it is predicted to gain under 4 meV more in the first or 8 meV in the second, and that gain is counted. One that runs out of steps may have up to 50 meV left. The size correction (after Kumagai and Oba) uses a static permittivity of 6.6 to 7.2 by axis. Of three sites it is on the one that is lowest at a charge of +1, by 0.30 and 0.52 eV in PBEsol. Its other charges were started only there, and on another site its levels may differ. Of the ten sites that F has, only three were calculated.", "Aligned by the mean electrostatic potential, HSE06's valence-band top lies 1.12 eV below r²SCAN's, and its conduction-band bottom 0.26 eV above r²SCAN's, whose gap is 8.44 eV with the supercell's settings. Unless it is said below, a deep level stays put while those edges move, so its depth changes by that edge's shift.", "At a charge of +1, its nearest Al (at first 1.81 Å away) moves about 0.15 Å outwards. At a charge of 0, with one unpaired electron and 35% of the atoms' spin on one Al, its nearest Al (at first 1.81 Å away) moves about 0.05 Å inwards. At a charge of −1, its nearest Al (at first 1.81 Å away) moves about 0.35 Å inwards.", "At a charge of 0 the defect can capture a hole from the valence-band top, which frees 7.67 eV. The atoms then move, by 4.9 amu^½ Å in mass-weighted distance, and give 2.51 eV to phonons, so the emission peaks at 5.16 eV. Of that relaxation, 0.62 eV is the correction for the cell's size, mostly for the ions' polarisation beyond it. The motion and its forces are only those within the cell. By the forces that set off that motion, the phonons' mean energy is 49 meV, and so the Huang–Rhys factor is 51. That makes the band 0.83 eV wide at half its height in the cold, and 0.96 eV at 300 K. The two states' parabolas cross 2.7 eV up, which is the classical barrier to capture without light. Any error in HSE06's gap passes into these energies. Stiff modes rule the phonons' mean energy, so the Huang–Rhys factor is a lower bound. The hole is taken from its band's edge, though by this method it first traps itself in this crystal, by 1.99 eV, which would lower the zero-phonon line by as much. In our tests in GaN, this method's emission peaks were 0.15 to 0.9 eV too low.", "F₂ is taken as no richer than at 1000 K and 1 bar, and all else is at 0 K. With the Fermi level less than 5.84 eV above the valence-band top its energy is below zero, so it would form until it had pushed the Fermi level back.", "HSE06 often makes so wide a gap too narrow, by a few tenths of an eV or, in the widest, by over 2 eV, so levels may lie further from one edge or both than is given, and one just inside the true gap may be missed. The edges' error also passes into the formation energies of charged states, and of those with a shallow or localised carrier."]}, "run_times": {"this_property": ["Our DFT code, r²SCAN single point (56 atoms, 18 k-points): 13 s on 16 vCPUs (Intel Xeon).", "Our DFT code, HSE06 single point with band energies (56 atoms, 8 k-points, bands at 2 k-points): 1.7 min on 32 vCPUs (AMD EPYC).", "Our DFT code, r²SCAN single point with band energies (56 atoms, 36 k-points, bands at 4 k-points): 33 s on 16 vCPUs (Intel Xeon).", "Our DFT code, r²SCAN DFPT Γ-point phonons, permittivity and Born charges with their ground state (56 atoms, 18 k-points, further k-points of its own for the field's response): 5.7 min on 16 vCPUs (Intel Xeon).", "pydefect, finite-size charge corrections, 8 runs: 2 to 3 s each on 4 vCPUs (AMD EPYC), summing to 18 s.", "Its runs, timed or not, include those on the perfect crystal, and any on an element, but not those behind its hull of competing phases."]}}